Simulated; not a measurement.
{"formula": "Cr2Os3Ir3", "space_group": "Pm", "property": "Mössbauer parameters", "of": {"nucleus": "189Os"}, "method": {"name": "r²SCAN", "program": "dft", "known_error": "These runs use the DFT code's usual PAW data, as the ground state did."}, "notes": ["The parameters are for atoms at rest. Velocities are for the γ ray of 36.2 keV. The coupling is eQVzz, for the ground level's tabulated quadrupole moment Q of +860 mb (Stone, IAEA, INDC(NDS)-0833, 2021). A site's number counts its element's sites in the structure's order.", "The hyperfine field rests on the calculated magnetic order, leaves out its orbital and dipolar parts, which can be as large, and isn't given as a value. It has hardly been tested at this nucleus, and may be several times off.", "The isomer shift is against a source of ¹⁸⁹Ir, from the density at the nucleus by a straight line that is fitted to the measured shifts of 5 sites. So few sites, none of them in an alloy, make the known error itself unsure, and three of them are complex ions, which we calculated in salts of our own choice. We haven't compared this nucleus's calculated couplings with measured ones.", "Spin–orbit coupling is left out, which can move the gradients at and beside Os and Ir. In our tests it moved some heavy elements' by next to nothing, and Bi's in Bi₂Se₃ by over half.", "The gradients are those of the magnetic state, whose order, uneven filling of the orbitals or slight distortion can give a site a gradient or an asymmetry that the structure's symmetry forbids.", "Where the asymmetry is near 1, the signs and Vzz's axis say little.", "The remaining notes are on the crystal's structure and ground state.", "r²SCAN puts the magnetic metals Cr, Fe and Co too low in energy beside many of their compounds, so one that has been made can seem unstable, most of all where that element is among its competing phases.", "r²SCAN can give a metal moments that are too large, or that the real one lacks, and can choose the wrong order."], "caution": "The crystal's structure or ground state is in some doubt; see the notes after the results.", "values": {"sites": {"Os1": {"isomer_shift_mm_per_s": -0.9, "quadrupole_coupling_mm_per_s": -3.51, "Vzz_1e21_V_per_m2": -4.93, "asymmetry": 0.18, "Vzz_axis": "along b", "contact_hyperfine_field_T": null}, "Os2": {"isomer_shift_mm_per_s": -0.82, "quadrupole_coupling_mm_per_s": 2.77, "Vzz_1e21_V_per_m2": 3.89, "asymmetry": 0.85, "Vzz_axis": "at 78° to its shortest bond (to Cr)", "contact_hyperfine_field_T": null}, "Os3": {"isomer_shift_mm_per_s": -0.81, "quadrupole_coupling_mm_per_s": -5.21, "Vzz_1e21_V_per_m2": -7.31, "asymmetry": 0.46, "Vzz_axis": "along b", "contact_hyperfine_field_T": null}}, "mean_isomer_shift_mm_per_s": -0.84}, "structure": {"cell": {"a": 5.394, "b": 4.27, "c": 5.415, "beta": 119.81}, "sites": [["Cr", "1a", 0, 0, 0], ["Cr", "1b", 0.3317, 0.5, 0.675], ["Os", "1a", 0.0038, 0, 0.5129], ["Os", "1a", 0.49, 0, 0.9966], ["Os", "1b", 0.8362, 0.5, 0.6768], ["Ir", "1a", 0.4949, 0, 0.5063], ["Ir", "1b", 0.3254, 0.5, 0.1648], ["Ir", "1b", 0.8305, 0.5, 0.1647]], "relaxed_in": "r²SCAN", "starting_structure": "a calculated one from the Open Quantum Materials Database"}, "ground_state": {"method": "r²SCAN", "program": "dft", "energy_above_hull_meV_per_atom": 54, "magnetic_order": "antiferromagnetic", "kind_of_order_is_decided_in_this_method": false}, "notes_on_the_results": {"notes": ["At Os1, a coarser mesh of k-points changes the quadrupole coupling by 0.19 mm/s.", "At Os1 the calculation gives a contact hyperfine field of size 11.7 T.", "At Os2, a coarser mesh of k-points changes the quadrupole coupling by 0.19 mm/s.", "At Os2 the calculation gives a contact hyperfine field of size 10.2 T.", "At Os3 the calculation gives a contact hyperfine field of size 13.2 T.", "By Löwdin's projections in the DFT code, Os1's d orbitals hold 6.90 electrons, and dxy + dx²−y² − (dxz + dyz)/2 − dz² is +0.01, with z along the axis of Vzz; Os2's d orbitals hold 6.90 electrons, and dxy + dx²−y² − (dxz + dyz)/2 − dz² is −0.03, with z along the axis of Vzz; Os3's d orbitals hold 6.90 electrons, and dxy + dx²−y² − (dxz + dyz)/2 − dz² is +0.02, with z along the axis of Vzz. These counts move charge from anions to cations, so they compare only between sites with like neighbours, and to about 0.03 electron. A positive imbalance makes Vzz more positive, but uneven p orbitals, which aren't counted, often outweigh it.", "The remaining notes are on the crystal's structure and ground state.", "The magnetic order is undecided, since the lowest states are too close to rank with confidence."]}, "run_times": {"this_property": ["r²SCAN single point with electric field gradients (16 atoms, 960 k-points, spin-polarised): 5.1 min on 60 vCPUs (Intel Xeon).", "r²SCAN single point with electric field gradients on a coarser k-mesh as a check (16 atoms, 432 k-points, spin-polarised): 3.2 min on 16 vCPUs (Intel Xeon).", "r²SCAN single point (16 atoms, 450 k-points, spin-polarised): 6.1 min on 16 vCPUs (Intel Xeon).", "Together these used 7.6 vCPU-hours."]}}